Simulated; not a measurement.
{"formula": "Rb2Pb4O7", "space_group": "P-1", "property": "band gap", "method": {"name": "HSE06, without phonons or spin–orbit coupling, but for the values that name the coupling", "program": "dft", "known_error": "In our tests on 150 semiconductors to which it gave 1 to 4 eV, HSE06 missed the measured gap by 0.3 eV on average, and was up to about 1 eV too narrow in ionic ones."}, "notes": ["The change that spin–orbit coupling makes to the gap is from HSE06 made self-consistent with it.", "Coordinates of k are in the reciprocal axes of the conventional cell."], "structure": {"cell": {"a": 6.685, "b": 7.393, "c": 10.446, "alpha": 101.59, "beta": 99.19, "gamma": 90.01}, "sites": [["Rb", "2i", 0.0764, 0.3309, 0.3148], ["Rb", "2i", 0.4185, 0.6685, 0.685], ["Pb", "2i", 0.0924, 0.8512, 0.3755], ["Pb", "2i", 0.2423, 0.1079, 0.9678], ["Pb", "2i", 0.2659, 0.6622, 0.0635], ["Pb", "2i", 0.4043, 0.1494, 0.6237], ["O", "2i", 0.0463, 0.8464, 0.1668], ["O", "2i", 0.1497, 0.9376, 0.5965], ["O", "2i", 0.1542, 0.3365, 0.6197], ["O", "2i", 0.2277, 0.8115, 0.9043], ["O", "2i", 0.3412, 0.6614, 0.3666], ["O", "2i", 0.3517, 0.0626, 0.4043], ["O", "2i", 0.4621, 0.1556, 0.8328]], "relaxed_in": "r²SCAN", "starting_structure": "a calculated one from the Materials Project"}, "values": {"band_gap_eV": 1.92, "gap_type": "indirect", "valence_top_at": "Γ", "conduction_bottom_at": "zone-boundary point k = (0, 0, 0.5)", "least_direct_gap_eV": 2.03, "least_direct_gap_at": "zone-boundary point k = (0, 0, 0.5)", "band_gap_with_spin_orbit_eV": 1.95, "least_direct_gap_with_spin_orbit_eV": 2.05}, "ground_state": {"method": "r²SCAN", "program": "dft", "energy_above_hull_meV_per_atom": 0, "band_gap_eV": 1.36, "band_gap_with_spin_orbit_eV": 1.38, "magnetic_order": "none"}, "run_times": {"this_property": ["HSE06 single point with band energies (26 atoms, 36 k-points, bands at 4 k-points): 61 s on 32 vCPUs (AMD EPYC).", "HSE06 single point with band energies (26 atoms, 12 k-points, bands at 1 k-point): 35 s on 16 vCPUs (AMD EPYC).", "HSE06+SOC single point with band energies (26 atoms, 12 k-points, bands at 1 k-point): 3.1 min on 32 vCPUs (AMD EPYC).", "Together these used 2.3 vCPU-hours."]}}